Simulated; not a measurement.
{"formula": "FePO4", "space_group": "Cmcm", "property": "core-level binding energy in X-ray photoemission", "of": {"line": "O 1s"}, "method": {"name": "r²SCAN+U (U = 2.5 eV on Fe) without the valence electrons' spin–orbit coupling, with a core electron taken out of one atom in a supercell of 96 atoms, and the valence electrons relaxed (ΔSCF)", "program": "dft", "known_error": "We have set no line with a U against a measurement. Without one, r²SCAN's own energies in crystals with a gap were usually too high, by up to 1.3 eV for a 1s line and 3.8 for others."}, "notes": ["The spins were started in the crystal's antiferromagnetic order.", "Counted from the valence band's top, an energy tells as much of that top as of the atom's charge, and a spectrum that is counted from the Fermi level would lie higher.", "The sites of O are numbered as the structure lists them, and a value without a site is the mean over its atoms.", "The energies are the calculation's own, with no measured line to set their scale. In the supercell, the DFT code's search for a lower state of the electrons was off. Satellites, vibrations and surfaces are left out.", "The remaining notes are on the crystal's structure and ground state.", "In our tests on oxides, the gap in r²SCAN with a U missed measured ones by 0.5 eV on average, and was about as often too wide as too narrow.", "r²SCAN+U can choose the wrong magnetic order, or give one to a crystal that really has none."], "caution": "The crystal's structure or ground state is in some doubt; see the notes after the results.", "structure": {"cell": {"a": 5.233, "b": 7.805, "c": 6.363}, "sites": [["Fe", "4a", 0, 0, 0], ["P", "4c", 0, 0.3491, 0.25], ["O", "8f", 0, 0.2423, 0.0511], ["O", "8g", 0.2432, 0.4659, 0.25]], "relaxed_in": "r²SCAN+U (U = 2.5 eV on Fe)", "starting_structure": "a calculated one from the Materials Project"}, "values": {"binding_energy_from_the_valence_band_top_eV": 529.07, "binding_energy_from_the_valence_band_top_by_site_eV": {"O1": 528.79, "O2": 529.35}, "counted_from": "the valence band's top"}, "ground_state": {"method": "r²SCAN+U", "program": "dft", "energy_above_hull_meV_per_atom": 0, "magnetic_order": "antiferromagnetic"}, "notes_on_the_results": {"notes": ["The same calculation in plain r²SCAN gives a mean of 529.16 eV.", "The hole leaves the supercell charged. The DFT code adds 0.43 eV for its periodic images, with the electrons' permittivity of 4.3 to 5.2 that it gives in PBEsol+U.", "The remaining notes are on the crystal's structure and ground state.", "In rougher runs, whose k-points may differ, another magnetic order has nearly the lowest one's energy, and a gap in r²SCAN+U that is about 0.3 eV narrower."]}, "run_times": {"this_property": ["r²SCAN+U single point (12 atoms, 32 k-points, spin-polarised): 7 s on 4 vCPUs (AMD EPYC).", "PBEsol+U DFPT permittivity and Born charges with their ground state (12 atoms, 144 k-points, 576-point k-mesh for the field's response in a reduced basis, spin-polarised): 2.8 min on 16 vCPUs (AMD EPYC).", "pydefect, image-charge correction: 2 s on 4 vCPUs (AMD EPYC).", "r²SCAN+U ΔSCF core-level binding energy from a ground state and a core-hole run, 2 runs (96 atoms, 4 k-points, spin-polarised): 83 s to 2.6 min each on 16 vCPUs (AMD EPYC).", "r²SCAN single point (12 atoms, 32 k-points, spin-polarised): 7 s on 4 vCPUs (AMD EPYC).", "r²SCAN ΔSCF core-level binding energy from a ground state and a core-hole run, 2 runs (96 atoms, 4 k-points, spin-polarised): 1.8 to 2.5 min each on 16 vCPUs (AMD EPYC).", "Together these used 3.0 vCPU-hours."]}}